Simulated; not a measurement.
{"formula": "La2SiO5", "space_group": "C2/c", "property": "Seebeck coefficient against doping and temperature", "of": {"carriers": "electrons"}, "method": {"name": "Boltzmann equation at a constant relaxation time, on HSE06's bands with spin–orbit coupling, as our own script fitted them to its levels and r²SCAN's", "program": "The DFT code and BoltzTraP2 26.3.1", "known_error": "In our only tests with gaps over 1 eV in r²SCAN, on three oxides and TiCoSb, whose gaps reach 2.2 eV, it fell short of all 14 measured coefficients, typically by a third. Our checks add no k-points between the lines that a note describes, so a value can occasionally be off by several times what they show, above all where many bands cross near an edge, as in a supercell."}, "notes": ["Each mass is that of one parabolic band with as many electrons and the same conductivity or Seebeck coefficient.", "The values without an axis are for grains of all orientations side by side. In so low a symmetry the axes are the conductivity's principal ones, which are found anew at each doping and temperature.", "While one sign of carrier conducts, the coefficient depends on how the relaxation time changes with energy, and not on its length. The second set of values has scattering in proportion to the density of states, which in doped crystals missed measurements by more, nearly always falling short, and sometimes had the wrong sign.", "The highest power factor is sought among the dopings of 10¹⁷ to 10²¹ per cm³ that give the coefficient the carriers' own sign, and leave the Fermi level within 0.5 eV of the gap.", "Doping only moves the Fermi level in the static crystal's bands, which is crude at 10²¹ per cm³. Phonon drag and polarons are left out, and whether the crystal can be so doped or so heated isn't calculated.", "The remaining notes are on the crystal's structure and ground state.", "The gap in r²SCAN is typically 20 to 30% too narrow, by our tests."], "caution": "The crystal's structure or ground state is in some doubt; see the notes after the results.", "structure": {"cell": {"a": 14.846, "b": 7.052, "c": 11.072, "beta": 121.6}, "sites": [["La", "8f", 0.0369, 0.2495, 0.4628], ["La", "8f", 0.1461, 0.1235, 0.8313], ["Si", "8f", 0.1787, 0.4153, 0.3126], ["O", "8f", 0.0167, 0.0891, 0.8947], ["O", "8f", 0.0964, 0.5143, 0.1589], ["O", "8f", 0.118, 0.2203, 0.3124], ["O", "8f", 0.1913, 0.4448, 0.9386], ["O", "8f", 0.2067, 0.13, 0.6649]], "relaxed_in": "r²SCAN", "starting_structure": "a calculated one from the Alexandria database"}, "values": {"net_doping_per_cm3": [1e+18, 1e+19, 1e+20, 1e+21], "seebeck_coefficient_microvolt_per_K": {"300 K": [-438, -242, -89, -41], "600 K": [-547, -351, -177, -71], "900 K": [-632, -434, -247, -103]}, "seebeck_coefficient_with_scattering_by_density_of_states_microvolt_per_K": {"300 K": [-393, -197, -28, 52], "600 K": [-473, -276, -90, 43], "900 K": [-542, -344, -152, 9]}, "seebeck_coefficient_by_axis_microvolt_per_K": {"best conducting": {"300 K": [-441, -246, -102, -35], "600 K": [-558, -362, -188, -62], "900 K": [-638, -441, -252, -98]}, "second": {"300 K": [-438, -243, -83, -79], "600 K": [-529, -333, -150, -114], "900 K": [-653, -456, -273, -136]}, "third": {"300 K": [-432, -237, -77, 13], "600 K": [-549, -354, -189, -14], "900 K": [-598, -400, -210, -53]}}, "conductivity_over_relaxation_time_1e18_per_ohm_m_s": {"300 K": [0.04, 0.4, 3.2, 14], "600 K": [0.029, 0.29, 2.4, 11], "900 K": [0.018, 0.18, 1.6, 9.2]}, "conductivity_over_relaxation_time_by_axis_1e18_per_ohm_m_s": {"best conducting": {"300 K": [0.046, 0.46, 3.9, 21], "600 K": [0.036, 0.36, 3.1, 16], "900 K": [0.023, 0.23, 2.1, 12]}, "second": {"300 K": [0.039, 0.39, 3.1, 14], "600 K": [0.027, 0.26, 2.1, 12], "900 K": [0.016, 0.16, 1.4, 9.9]}, "third": {"300 K": [0.035, 0.34, 2.5, 7.2], "600 K": [0.024, 0.24, 2.0, 6.4], "900 K": [0.015, 0.15, 1.3, 5.2]}}, "fermi_level_above_the_conduction_band_bottom_eV": {"300 K": [-0.07, 0.0, 0.1, 0.27], "600 K": [-0.21, -0.08, 0.05, 0.24], "900 K": [-0.39, -0.21, -0.02, 0.2]}, "conductivity_mass_in_electron_masses": {"300 K": [0.7, 0.71, 0.88, 2.0], "600 K": [0.97, 0.98, 1.2, 2.5], "900 K": [1.6, 1.6, 1.7, 3.1]}, "seebeck_mass_in_electron_masses": {"300 K": [0.65, 0.64, 0.68, 1.4], "600 K": [0.76, 0.76, 0.85, 1.2], "900 K": [0.97, 0.98, 1.0, 1.2]}, "highest_power_factor_over_relaxation_time_1e10_W_per_m_K2_s": {"300 K": 2.8, "600 K": 8.1, "900 K": 12}, "doping_at_that_power_factor_per_cm3": {"300 K": 3e+19, "600 K": 2e+20, "900 K": 3e+20}, "seebeck_coefficient_at_that_power_factor_microvolt_per_K": {"300 K": -153, "600 K": -130, "900 K": -164}, "gap_of_these_bands_eV": 6.28}, "ground_state": {"method": "r²SCAN", "program": "dft", "energy_above_hull_meV_per_atom": 23, "magnetic_order": "none"}, "notes_on_the_results": {"notes": ["The bands are r²SCAN's, corrected by a fit to HSE06's own levels at 48 k-points. Near the edges the fit misses a point that is left out of it by about 13 meV, on average.", "The bands have a gap of 6.28 eV, against a gap of 5.13 eV in r²SCAN with spin–orbit coupling. HSE06 places f bands only roughly, so these results would be unreliable if the narrow f bands of La lay near a band edge, which this calculation doesn't tell.", "Within 0.3 eV of their bottom, the conduction bands have minima at Γ (one valley) and at Γ (one valley, 0.23 eV higher).", "The sums count the calculated bands' states within 1.2 eV of the band edges, with BoltzTraP2's limit on the Fermi function's argument (fd._FD_XMAX) set to 60. For the second set, our script finds the mean squared velocity at each energy in bins of 0.005 meV, on up to eight randomly shifted k-meshes.", "BoltzTraP2 interpolated the bands from 883 k-points that symmetry leaves distinct, and misses further points near the edges by about 1 meV. The crystal's lattice planes lie up to 9.4 Å apart, so each k-point near a band edge was put on a line of 16 across the zone, at right angles to those planes. As a check, the sums were repeated with lines of half as many, and with a Fourier series that is smoother from one line to the next, each time with other random shifts. That changes the given tables of Seebeck coefficients and conductivities by 2% or less, with a coefficient's size taken as at least 86 μV/K and at most 500.", "The remaining notes are on the crystal's structure and ground state.", "The crystal lies 23 meV per atom above another structure of this formula, one from the Materials Project in space group P2_1/c."]}, "run_times": {"this_property": ["r²SCAN+SOC single point with band energies, 19 runs (32 atoms, 24 k-points): from 29 s (bands at 6 k-points) to 7.9 min (bands at 58 k-points) on 16 vCPUs, summing to 50 min.", "Gaussian-process model of a hybrid's correction to the bands, 4 runs: 1 to 2 s each on 4 vCPUs (AMD EPYC), summing to 6 s.", "HSE06+SOC single point with band energies, 7 runs (32 atoms, 12 k-points, bands at 6 k-points, light settings): 3.0 to 4.7 min each on 32 vCPUs (AMD EPYC), summing to 24 min.", "BoltzTraP2, band interpolation and Boltzmann transport, 3 runs (32 atoms, 34 bands): from 43 s (883 irreducible k-points) to 46 s (447 irreducible k-points) on 4 vCPUs (AMD EPYC), summing to 2.2 min.", "BoltzTraP2, band interpolation and search for valleys (32 atoms, 34 bands, 72 irreducible k-points): 2 s on 4 vCPUs (AMD EPYC).", "Together these used 26 vCPU-hours."]}}